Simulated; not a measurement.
{"material": "amorphous SiO₂/largely crystalline HfO₂ with an oxide layer of Sr", "family": "dipole layers between amorphous silica and largely crystalline hafnia", "design": {"dopant": "Sr", "codopant": null, "share": 50}, "added_cations_1e14_per_cm2": {"Sr": 7.26}, "method": "Learned potentials made this structure. NEP89 quenched the two films, and PET-MAD relaxed them, and then, with every mass set to 25 u, melted the middle of the stack at 5000 K, held it at 3200 K for 4.5 ps, cooled it to 1400 K in 9 ps and then to 100 K, and relaxed it. r²SCAN at 500 eV (PAW, Γ point, dipole correction) then relaxed it for up to 12 steps, towards 0.12 eV/Å. Atoms tagged 0 stayed where the potentials put them, and those tagged 2 moved as one body. The undoped stacks' and crystalline oxides' values were calculated beforehand in the DFT code, with the same PAW files. A threshold shift is the vacuum step of a blank, which is the same stack with a layer of HfO₂, less this stack's.", "check_against_measurements": "This method missed its check: for six elements, differences between mean shifts were 0.32 V off, where 0.25 was allowed and predicting no change gives 0.44. That supports a large change's direction, and not its size. The other quantities are unchecked. Measured with Sr alone, in other stacks: the most negative of five caps of unknown dose (Kirsch et al., Applied Physics Letters, 2008), whose shifts were 0.25 to 0.6 V in size (Sivasubramani et al., VLSI Symposium 2007).", "limits": "There is no silicon channel, gate metal or fixed charge, and the layer was put at the interface by hand. The potentials have no explicit long-range electrostatics. PET-MAD's energies favour large dipoles more than r²SCAN's do, so it probably exaggerates differences between layers. The slab's free faces can set its gap. The melt's height is fixed by an assumed volume for each oxide, which the added thickness mostly repeats.", "note": "This is one small glass. Its step scatters from glass to glass by 0.6 to 1.2 V, depending on the layer, so only the mean of many is a prediction. A state's shares are as the DFT code divides it among the atoms, and another division would give other shares.", "zero_of_the_shifts": "The blank only adds HfO₂ to HfO₂, which should shift nothing, yet its vacuum step lies 0.26 ± 0.05 V from that of the stack with no layer, for an unknown cause. So the zero of these shifts is unsure by about that much, and those from the blank were mostly more negative than the measured ones.", "threshold_shift_of_all_cells_V": {"mean": -1.185, "standard_error": 0.085, "cells": 127, "mean_from_the_stack_with_no_layer": -0.909}, "r2SCAN": {"vacuum_step_hafnia_less_silica_eV": 0.471, "slab_gap_eV": 3.32, "highest_filled_state_shares": {"O": 0.95, "Si": 0.0, "Hf": 0.04, "Sr": 0.0}, "lowest_empty_state_shares": {"O": 0.67, "Si": 0.25, "Hf": 0.01, "Sr": 0.07}, "threshold_shift_V": -2.326, "largest_force_left_eV_per_angstrom": 0.075, "dopants": {"Sr": {"effective_coordination_number": 5.49, "oxygen_bond_angstrom": 2.524, "share_of_its_oxygens_on_Si": 0.39, "share_of_its_oxygens_on_Hf": 0.74}}, "Si_O_Si_bridges": 43, "oxygens_on_one_Si": 10, "O_O_bonds": 0}, "structure_from_the_learned_potentials": {"cell_angstrom": [10.5, 10.5, 29.0], "elements": "O O O O O O O O O O Si O O Si O Si O Si Si Si O O Si O Si Si O O O O O O O O O Si Si Si Si O O O O Si Si Si Si O O O O O O Si O Si Si Si O Si Si O O O Si O O O O O O O Hf O O Hf O O O Hf Hf O Hf O Hf Hf Hf Hf O Hf O O Hf O O O Hf Hf Hf O O O O O O O O O O O O Hf Hf O Hf Hf O O O Hf O O Hf O O O O O Hf O O O O O O Hf O O Hf O O O O Hf O Sr O Sr Sr Sr Sr Sr O O O O Sr O Sr O", "tags": "0000001010011001100101110011100000010111111100110101001010111010101111111112112222111122112121221122222111122212112212111111212121221221221122221111111111111111", "positions_angstrom": [[5.554, 1.892, 6.179], [6.562, 4.452, 5.671], [10.26, 9.547, 7.616], [0.335, 1.472, 8.735], [4.855, 10.169, 7.543], [3.696, 0.195, 5.203], [4.285, 4.37, 12.173], [0.95, 10.071, 5.289], [3.143, 3.616, 14.533], [6.982, 8.707, 7.644], [5.445, 3.518, 6.473], [8.366, 1.427, 13.875], [2.515, 0.11, 11.717], [2.313, 3.588, 6.107], [0.058, 5.784, 7.882], [3.486, 7.285, 9.566], [3.892, 6.209, 10.642], [0.138, 5.9, 6.267], [1.889, 1.726, 8.339], [1.976, 9.396, 10.829], [4.656, 7.613, 8.448], [2.023, 6.882, 9.024], [0.02, 5.727, 17.317], [8.051, 3.806, 9.589], [2.177, 0.62, 5.663], [10.296, 10.442, 8.945], [7.573, 1.346, 10.135], [3.491, 2.06, 12.533], [9.676, 2.901, 11.368], [8.821, 9.131, 5.586], [3.919, 3.954, 6.015], [5.776, 3.847, 8.063], [0.394, 7.495, 5.918], [2.238, 0.575, 7.271], [6.264, 9.827, 5.403], [6.338, 0.401, 10.645], [7.304, 8.705, 6.031], [3.412, 1.326, 11.096], [0.55, 6.23, 9.327], [9.889, 4.546, 18.297], [9.343, 9.893, 10.141], [6.171, 5.32, 10.174], [1.258, 9.843, 9.496], [3.093, 3.586, 12.919], [7.601, 5.665, 6.113], [6.919, 4.729, 8.867], [9.78, 8.529, 11.01], [3.329, 8.637, 10.447], [7.612, 5.646, 7.735], [0.569, 4.966, 10.317], [9.173, 5.46, 5.666], [5.748, 1.638, 14.305], [2.057, 3.175, 7.654], [10.387, 9.056, 6.074], [0.803, 8.721, 11.754], [5.102, 0.3, 6.059], [5.146, 5.562, 11.443], [5.566, 8.991, 8.409], [1.579, 3.792, 12.358], [6.932, 1.546, 13.183], [8.138, 2.753, 10.806], [7.103, 7.134, 5.576], [5.884, 6.322, 12.604], [1.957, 2.213, 5.24], [0.136, 4.252, 11.719], [1.336, 4.87, 5.757], [6.1, 9.498, 9.876], [9.869, 5.179, 12.748], [4.915, 1.141, 10.563], [10.013, 7.329, 9.954], [2.673, 1.859, 9.763], [8.884, 8.405, 12.292], [4.937, 3.166, 18.682], [8.459, 1.87, 20.101], [7.114, 2.852, 12.133], [1.341, 7.255, 22.265], [5.069, 9.909, 19.326], [9.722, 7.118, 17.659], [8.341, 5.889, 23.741], [10.091, 4.59, 23.37], [4.843, 2.006, 22.268], [4.843, 5.886, 23.737], [10.218, 8.294, 19.459], [1.607, 5.743, 17.785], [3.874, 1.549, 15.332], [8.044, 8.092, 16.485], [6.589, 9.838, 23.367], [6.594, 4.593, 23.368], [7.896, 3.326, 16.407], [6.96, 0.254, 19.544], [6.59, 8.366, 21.975], [1.327, 7.068, 20.061], [1.34, 2.004, 22.269], [8.453, 7.124, 20.144], [1.34, 8.695, 23.79], [8.339, 0.637, 23.744], [5.165, 8.803, 17.445], [10.339, 0.748, 19.513], [10.089, 9.84, 23.368], [3.092, 3.116, 21.983], [10.091, 3.116, 21.982], [8.338, 8.696, 23.787], [4.844, 3.446, 23.794], [8.829, 9.795, 19.811], [4.156, 6.962, 17.256], [4.103, 10.29, 16.307], [6.691, 7.237, 17.904], [4.838, 0.637, 23.74], [10.091, 8.366, 21.978], [3.091, 8.367, 21.978], [2.994, 8.834, 18.359], [8.34, 7.254, 22.263], [3.181, 6.66, 18.976], [9.068, 9.383, 15.343], [4.84, 7.254, 22.263], [3.092, 4.59, 23.37], [1.196, 2.101, 20.192], [1.342, 5.885, 23.738], [1.176, 9.754, 20.184], [6.704, 6.304, 19.602], [8.113, 6.767, 15.052], [2.199, 0.878, 18.165], [1.912, 9.729, 16.78], [3.65, 4.661, 19.079], [8.342, 3.447, 23.794], [0.189, 9.56, 17.9], [10.088, 5.837, 21.782], [6.607, 1.828, 18.289], [8.341, 2.003, 22.27], [4.524, 1.881, 20.089], [1.34, 3.444, 23.797], [3.084, 0.588, 21.783], [1.884, 0.951, 15.394], [3.091, 5.839, 21.784], [10.087, 0.588, 21.784], [3.057, 0.037, 19.704], [4.841, 8.694, 23.791], [6.588, 0.588, 21.784], [8.304, 3.167, 18.259], [9.744, 1.75, 17.814], [1.338, 0.636, 23.742], [6.593, 5.838, 21.78], [6.594, 3.117, 21.98], [3.09, 9.841, 23.368], [6.658, 4.38, 19.017], [8.13, 4.501, 14.368], [7.123, 9.726, 17.814], [6.765, 8.275, 13.41], [7.581, 0.866, 16.121], [1.301, 2.831, 17.053], [2.792, 6.077, 15.579], [10.421, 0.145, 13.823], [6.614, 0.185, 12.252], [1.668, 8.309, 15.416], [0.139, 5.297, 15.768], [4.084, 2.657, 16.912], [1.065, 4.53, 20.183], [4.881, 7.075, 20.082], [10.278, 7.219, 14.11], [6.215, 8.703, 15.703]]}, "structure_after_r2SCAN": {"cell_angstrom": [10.5, 10.5, 29.0], "elements": "O O O O O O O O O O Si O O Si O Si O Si Si Si O O Si O Si Si O O O O O O O O O Si Si Si Si O O O O Si Si Si Si O O O O O O Si O Si Si Si O Si Si O O O Si O O O O O O O Hf O O Hf O O O Hf Hf O Hf O Hf Hf Hf Hf O Hf O O Hf O O O Hf Hf Hf O O O O O O O O O O O O Hf Hf O Hf Hf O O O Hf O O Hf O O O O O Hf O O O O O O Hf O O Hf O O O O Hf O Sr O Sr Sr Sr Sr Sr O O O O Sr O Sr O", "tags": "0000001010011001100101110011100000010111111100110101001010111010101111111112112222111122112121221122222111122212112212111111212121221221221122221111111111111111", "positions_angstrom": [[5.554, 1.892, 6.179], [6.562, 4.452, 5.671], [10.26, 9.547, 7.616], [0.335, 1.472, 8.735], [4.855, 10.169, 7.543], [3.696, 0.195, 5.203], [4.434, 4.229, 11.959], [0.95, 10.071, 5.289], [3.373, 3.791, 14.398], [6.982, 8.707, 7.644], [5.445, 3.518, 6.473], [8.758, 1.353, 13.557], [2.624, 0.08, 11.658], [2.313, 3.588, 6.107], [0.058, 5.784, 7.882], [3.468, 7.228, 9.501], [3.844, 6.013, 10.425], [0.138, 5.9, 6.267], [1.889, 1.726, 8.339], [1.98, 9.382, 10.817], [4.656, 7.613, 8.448], [2.057, 6.918, 8.822], [0.569, 6.035, 17.057], [8.114, 3.824, 9.473], [2.177, 0.62, 5.663], [10.296, 10.442, 8.945], [7.655, 1.368, 9.977], [3.598, 2.018, 12.526], [9.87, 2.894, 11.116], [8.821, 9.131, 5.586], [3.919, 3.954, 6.015], [5.776, 3.847, 8.063], [0.394, 7.495, 5.918], [2.238, 0.575, 7.271], [6.264, 9.827, 5.403], [6.423, 0.454, 10.562], [7.304, 8.705, 6.031], [3.501, 1.326, 11.058], [0.635, 6.258, 9.27], [10.442, 4.821, 17.992], [9.332, 9.892, 10.117], [6.274, 5.389, 10.191], [1.282, 9.856, 9.483], [3.229, 3.584, 12.819], [7.601, 5.665, 6.113], [6.919, 4.729, 8.867], [9.764, 8.509, 10.944], [3.259, 8.473, 10.519], [7.612, 5.646, 7.735], [0.769, 5.033, 10.281], [9.173, 5.46, 5.666], [6.178, 1.852, 14.183], [2.057, 3.175, 7.654], [10.387, 9.056, 6.074], [0.752, 8.813, 11.748], [5.102, 0.3, 6.059], [5.109, 5.571, 11.346], [5.566, 8.991, 8.409], [1.706, 3.719, 12.256], [7.281, 1.576, 13.033], [8.308, 2.751, 10.648], [7.103, 7.134, 5.576], [5.566, 6.48, 12.55], [1.957, 2.213, 5.24], [0.276, 4.225, 11.615], [1.336, 4.87, 5.757], [6.103, 9.522, 9.858], [9.963, 5.115, 12.633], [4.995, 1.197, 10.486], [10.143, 7.384, 9.86], [2.703, 1.846, 9.748], [8.805, 8.132, 12.096], [5.508, 3.502, 18.396], [9.012, 2.242, 19.796], [7.356, 2.891, 11.993], [1.89, 7.642, 21.965], [5.6, 10.29, 19.066], [10.226, 7.396, 17.385], [8.889, 6.277, 23.44], [10.64, 4.977, 23.069], [5.392, 2.393, 21.968], [5.392, 6.274, 23.437], [10.727, 8.63, 19.203], [2.146, 6.067, 17.542], [4.337, 1.756, 15.173], [8.494, 8.3, 16.245], [7.138, 10.226, 23.067], [7.142, 4.981, 23.068], [8.415, 3.561, 16.086], [7.514, 0.583, 19.297], [7.138, 8.754, 21.675], [1.862, 7.429, 19.77], [1.889, 2.392, 21.969], [8.961, 7.479, 19.835], [1.888, 9.082, 23.49], [8.887, 1.024, 23.444], [5.685, 9.105, 17.268], [10.895, 1.096, 19.233], [10.637, 10.228, 23.068], [3.64, 3.503, 21.683], [10.64, 3.504, 21.681], [8.886, 9.083, 23.487], [5.393, 3.834, 23.494], [9.387, 10.162, 19.579], [4.617, 7.322, 16.94], [4.563, 10.511, 16.078], [7.129, 7.477, 17.614], [5.386, 1.024, 23.44], [10.64, 8.753, 21.678], [3.639, 8.755, 21.678], [3.531, 9.151, 18.159], [8.889, 7.642, 21.962], [3.708, 7.004, 18.71], [9.604, 9.474, 15.087], [5.388, 7.642, 21.963], [3.641, 4.977, 23.07], [1.743, 2.469, 19.883], [1.89, 6.273, 23.438], [1.706, 10.115, 19.919], [7.23, 6.599, 19.336], [8.349, 6.928, 14.848], [2.695, 1.181, 17.883], [2.422, 9.982, 16.548], [4.271, 5.023, 18.789], [8.89, 3.834, 23.494], [0.705, 9.844, 17.639], [10.637, 6.225, 21.482], [7.162, 2.115, 17.997], [8.89, 2.391, 21.969], [5.074, 2.264, 19.807], [1.889, 3.831, 23.497], [3.632, 0.976, 21.483], [2.337, 1.172, 15.2], [3.64, 6.226, 21.483], [10.635, 0.975, 21.484], [3.576, 0.388, 19.439], [5.389, 9.082, 23.491], [7.137, 0.976, 21.483], [8.845, 3.459, 17.954], [10.259, 2.024, 17.484], [1.886, 1.023, 23.442], [7.141, 6.226, 21.48], [7.142, 3.504, 21.68], [3.638, 10.229, 23.068], [7.246, 4.692, 18.713], [8.067, 4.698, 14.112], [7.693, 9.948, 17.633], [6.82, 8.343, 13.295], [8.221, 1.058, 15.924], [1.787, 3.16, 16.696], [3.254, 6.433, 15.274], [11.028, 0.285, 13.732], [6.757, 0.25, 12.146], [2.107, 8.637, 15.1], [0.733, 5.62, 15.512], [4.615, 2.942, 16.67], [1.601, 4.881, 19.903], [5.43, 7.458, 19.771], [10.528, 7.303, 13.895], [6.726, 9.106, 15.503]]}, "run_times": ["melt and quench of 2 cells with the learned potential PET-MAD, 64 runs (160 atoms): 2,060 to 5,392 s each on 4 vCPUs (AMD EPYC, Intel Xeon).", "r²SCAN relaxation, 127 runs (160 atoms): 83 to 706 s each on 16 vCPUs (AMD EPYC, Intel Xeon).", "HSE06 single point, 4 runs (160 atoms): 406 to 810 s each on 16 vCPUs (AMD EPYC, Intel Xeon)."]}